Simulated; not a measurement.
{"formula": "ScRh2PdB", "space_group": "P4/mmm", "property": "orbital make-up of the electronic states", "method": {"name": "r²SCAN, with Löwdin's projections of the states", "program": "our DFT code", "known_error": "In our tests on 61 crystals, our DFT code and VASP agreed within 0.05 eV on a centre and 1 point on a share nine times in ten, but another choice of orbitals often changes a share by 10 to 60% of itself, and typically moves a centre by 0.1 eV, or by 0.3 for an early metal's d and 0.7 for a metal's p."}, "notes": ["Our DFT code projects the states on free atoms' orbitals, made orthogonal by Löwdin's method, and our own script averages over energy, so counts and shares are approximate.", "A shell's centre is the mean energy of the middle 80% of its filled states, over all its element's atoms, and its marks are the means around their 10% and 90% points. Its count includes its share of the bonds, so a formally empty shell has one too.", "Energies are from the Fermi level, and states are counted down to −12 eV, or −17 for Sc 3d and B 2p. A shell may have gaps between its marks, so its centre is a mean and needn't be a level. Weight in a distant band can pull a mark far out, and the centre too.", "Densities of states are of both spins, and are converged to about 5%, except beside narrow peaks and in dips. Those at the Fermi level are averaged over about 0.1 eV, so beside a steep edge they take in its tail.", "The rest of the states lies in shells that aren't named, such as most elements' outer s, or in no orbital, as between the atoms. Most metals' empty p shells aren't projected on, so their neighbours' counts and shares take in part of that weight.", "The d shell of Sc is wide enough to take in part of the neighbours' states, so its weight in the filled states and at the Fermi level can be too high."], "structure": {"cell": {"a": 4.113, "c": 4.124}, "sites": [["Sc", "1a", 0, 0, 0], ["Rh", "2e", 0, 0.5, 0.5], ["Pd", "1c", 0.5, 0.5, 0], ["B", "1d", 0.5, 0.5, 0.5]], "relaxed_in": "r²SCAN", "starting_structure": "a calculated one from the Alexandria database"}, "values": {"filled_shells": {"Sc 3d": {"electrons_per_atom": 1.6, "centre_eV": -2.86, "lower_mark_eV": -5.0, "upper_mark_eV": -1.3}, "Rh 4d": {"electrons_per_atom": 8.4, "centre_eV": -2.88, "lower_mark_eV": -5.5, "upper_mark_eV": -1.1}, "Pd 4d": {"electrons_per_atom": 9.2, "centre_eV": -4.03, "lower_mark_eV": -6.0, "upper_mark_eV": -1.9}, "B 2p": {"electrons_per_atom": 2.4, "centre_eV": -4.96, "lower_mark_eV": -6.9, "upper_mark_eV": -1.7}}, "states_at_the_fermi_level_per_eV_per_atom": 0.04, "mean_states_per_eV_per_atom_in_ranges_from_the_fermi_level": {"−1.5 to 0 eV": 0.56, "−0.3 to 0 eV": 0.052, "0 to 0.3 eV": 0.03, "0 to 1.5 eV": 0.5}, "shares_at_the_fermi_level_percent": {"Rh 4d": 54, "B 2p": 13, "Pd 4d": 9, "Sc 3d": 3, "the rest": 21}, "states_at_the_fermi_level_per_eV_per_atom_of_its_element": {"Sc 3d": 0.007, "Rh 4d": 0.053, "Pd 4d": 0.018, "B 2p": 0.026}}, "ground_state": {"method": "r²SCAN", "program": "our DFT code", "energy_above_hull_meV_per_atom": 7, "magnetic_order": "none"}, "notes_on_the_results": {"notes": ["Within 1.5 eV of the Fermi level the density of states, per eV and atom and averaged over about 0.1 eV, is highest (1.36) at the lower end of that range. Within 1.5 eV of the Fermi level it is lowest (0.029) at +0.15 eV."]}, "run_times": {"this_property": ["Our DFT code, r²SCAN single point with density of states (5 atoms, 9×9×9 k-mesh, 16×16×16 k-mesh for the density of states): 22 s on 4 vCPUs (AMD EPYC)."]}}